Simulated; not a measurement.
{"formula": "Ni8Sn2Sb", "space_group": "Immm", "property": "Bader charges", "method": {"name": "r²SCAN, with Bader's analysis of the density", "program": "our DFT code", "known_error": "In our tests on over 100 crystals, our DFT code's and VASP's mean charges of an element differed by 0.01 e in the median, and by about 0.3 e at most, in perchlorates, where our DFT code's match a calculation with all the electrons."}, "notes": ["Sites are numbered by element in the order of the structure's list, and are given only where an element's atoms differ by 0.05 e or more.", "A Bader charge is not an oxidation state: in a salt it's usually smaller, and in an alloy it also counts how the atoms share the space.", "Our own script averages the atoms' charges, and gives any maximum of the density on a bond between two like atoms of a non-metal or metalloid to those atoms.", "Electrons between the atoms, as in an electride, count as an atom's unless the density has a maximum there.", "The values leave out spin–orbit coupling."], "structure": {"cell": {"a": 3.678, "b": 7.3, "c": 10.965}, "sites": [["Ni", "4g", 0, 0.2368, 0], ["Ni", "4i", 0, 0, 0.1756], ["Ni", "8l", 0, 0.2553, 0.3304], ["Sn", "4j", 0.5, 0, 0.3495], ["Sb", "2b", 0, 0.5, 0.5]], "relaxed_in": "r²SCAN", "starting_structure": "a calculated one from the Alexandria database"}, "values": {"mean_charges_e": {"Ni": -0.16, "Sn": 0.5, "Sb": 0.28}, "charges_of_unlike_sites_e": {"Ni1": -0.21, "Ni2": -0.15, "Ni3": -0.14}, "mean_basin_volumes_Å3": {"Ni": 12.1, "Sn": 17.3, "Sb": 16.1}}, "ground_state": {"method": "r²SCAN", "program": "our DFT code", "energy_above_hull_meV_per_atom": 55, "magnetic_order": "none"}, "run_times": {"this_property": ["Our DFT code, r²SCAN single point with Bader charges (11 atoms, 675 k-points): 67 s on 4 vCPUs (Intel Xeon)."]}}